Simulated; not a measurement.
{"material": "amorphous As₂₄Sb₇S₆₉", "nominal_atomic_percent": {"As": 24.0, "S": 69.0, "Sb": 7.0}, "how_its_cells_were_made": "A learned potential (a NEP) cooled 6 melts of about 100 atoms (starting temperature 1200 K) at 0.7 K/ps, under 0.3 GPa, and another, PET-MAD, annealed them. VASP, in r²SCAN+rVV10 without spin, then relaxed each glass's atoms and volume at 0 K. The melts were cooled under a load, which was chosen to bring six trial glasses near their measured densities. So fast a quench leaves more disorder than a real glass has, and the composition may really crystallise or unmix.", "cell": "Number 1 of 6. One cell's values scatter about the glass's.", "atoms_in_the_cell": {"As": 23, "S": 67, "Sb": 7}, "structure": {"method": "A learned potential's quench, last relaxed in r²SCAN+rVV10 by our DFT code.", "cubic_cell_side_angstrom": 13.722, "positions_angstrom": {"As": [[1.74, 12.67, 4.15], [3.56, 8.77, 7.3], [5.98, 12.17, 13.1], [9.33, 12.36, 13.25], [4.59, 2.31, 10.31], [7.27, 5.74, 0.79], [13.69, 8.38, 0.02], [10.2, 9.76, 7.01], [4.76, 3.28, 13.62], [4.81, 10.85, 9.79], [9.5, 7.92, 12.89], [2.82, 5.14, 9.29], [13.15, 8.37, 3.46], [12.24, 12.4, 11.01], [13.66, 6.71, 10.93], [7.31, 8.93, 9.98], [4.96, 4.72, 3.74], [8.82, 0.49, 6.8], [0.37, 8.43, 7.54], [6.35, 13.56, 4.58], [0.38, 11.6, 8.25], [8.8, 6.55, 8.24], [11.41, 5.15, 2.08]], "S": [[9.1, 4.71, 7.01], [4.19, 0.07, 9.84], [3.23, 2.6, 12.09], [10.63, 12.51, 1.36], [1.2, 10.07, 0.93], [8.84, 5.76, 12.9], [11.27, 7.78, 6.57], [3.9, 8.77, 2.39], [6.96, 5.73, 9.42], [6.61, 11.17, 1.34], [8.63, 1.67, 8.76], [4.32, 3.31, 5.32], [2.27, 13.43, 10.5], [3.86, 11.01, 7.74], [3.95, 2.18, 1.72], [7.56, 7.68, 1.9], [13.43, 10.66, 10.23], [0.93, 0.01, 8.97], [12.16, 5.22, 4.23], [9.47, 0.85, 12.59], [8.29, 2.16, 5.3], [11.67, 3.17, 8.51], [2.1, 8.32, 9.03], [5.1, 8.54, 9.93], [13.56, 12.84, 12.8], [9.47, 4.16, 2.71], [3.11, 2.94, 8.75], [6.39, 0.58, 0.08], [8.56, 9.35, 5.55], [0.14, 6.13, 7.24], [6.66, 13.54, 6.86], [2.08, 0.81, 5.36], [11.64, 11.19, 5.88], [4.75, 8.14, 4.13], [7.57, 9.08, 12.35], [12.53, 0.85, 13.21], [3.96, 5.38, 0.41], [6.95, 5.19, 4.68], [8.3, 12.52, 4.0], [4.95, 11.75, 4.54], [10.6, 11.07, 11.9], [3.75, 12.41, 3.02], [5.59, 5.98, 7.89], [0.77, 0.02, 2.38], [12.17, 2.46, 6.72], [13.22, 2.23, 11.84], [12.15, 12.47, 7.41], [10.58, 1.66, 9.43], [5.46, 6.34, 13.1], [3.98, 9.99, 12.74], [2.44, 3.44, 2.36], [10.99, 8.6, 2.9], [1.55, 7.5, 12.41], [3.74, 11.88, 13.43], [2.0, 5.41, 7.11], [7.47, 1.07, 12.1], [12.52, 3.29, 1.37], [0.81, 4.72, 10.3], [1.78, 9.0, 5.87], [13.51, 10.42, 2.34], [10.49, 7.91, 10.78], [0.34, 7.05, 1.88], [12.34, 5.69, 12.45], [10.29, 6.06, 9.9], [7.08, 11.09, 9.43], [11.32, 1.15, 3.86], [3.73, 6.48, 4.66]], "Sb": [[5.72, 8.98, 0.72], [6.39, 3.88, 6.68], [10.54, 3.3, 4.86], [0.75, 2.08, 3.7], [0.33, 4.09, 13.3], [9.31, 0.55, 2.55], [9.76, 7.32, 4.65]]}}, "density": {"method": "The volume that VASP's r²SCAN+rVV10 gave after the learned potential's quench.", "known_error": "It was about 4% under the measured density in 32 chalcogenide glasses and films.", "g_per_cm3": 3.04}, "thermal_conductivity": {"method": "Calculated by the harmonic theory of Allen and Feldman, in r²SCAN+rVV10 without spin, by our plane-wave PAW DFT code. That relaxed the cell's atoms again at its volume, to 0.003 eV/Å, and found its force constants by perturbation theory, at 300 eV and Γ. They were interpolated to 4×4×4 wavevectors. The long-ranged forces of the Born charges are left out in this cell, where the filled and empty levels at that k-point, which may be a defect's, lie within 0.5 eV, and the levels there are smeared by 0.05 eV. A mode's diffusivity sums its couplings to the others by the heat flux, and we gave that sum's delta function a Gaussian's standard deviation of 0.58 meV, which is four spacings of the lower half of the modes. The modes have Bose–Einstein statistics, and the structure is frozen at every temperature. Anharmonicity, the long free paths of sound waves, any electrons' heat and a film's interfaces are left out.", "known_error": "It usually reads low, and it failed its check on changes. For about 35 chalcogenide glasses and films at room temperature, it gave a median of about 0.75 of the measured value, and 0.6 to 1.15 for eight in ten. Most bulk selenides read about 0.7, as did Ge₂Sb₂Te₅, the best-measured film, while one laboratory's films and two Te-rich glasses mostly read high. It followed the changes among bulk Ge–Ga–Se glasses, but among like tellurides it did worse than assuming none. Other temperatures are unchecked, and many such glasses soften or crystallise below 600 K.", "at_300_k_w_per_m_k": 0.16, "along_x_y_and_z_at_300_k_w_per_m_k": [0.147, 0.158, 0.176], "by_temperature_w_per_m_k": {"100 K": 0.138, "150 K": 0.149, "200 K": 0.155, "250 K": 0.158, "300 K": 0.16, "400 K": 0.162, "500 K": 0.163, "600 K": 0.163}}, "run_times": ["r²SCAN+rVV10 relaxation, perturbation theory and Allen–Feldman sums in our DFT code (97 atoms): 523 s on 16 vCPUs (AMD EPYC)."]}